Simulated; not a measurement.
{"formula": "AgCrI4", "space_group": "C2/m", "property": "magnetic ground state among collinear orders", "method": {"name": "r²SCAN+U+rVV10 (U = 1 eV on Cr)", "program": "dft", "known_error": "On oxides and halides with a U in our tests, it told rightly whether a magnet has a net moment or is an antiferromagnet in 158 of 184, missed measured ordered moments by 0.3 μB on average, and gave an order to 10 of 11 that really have none. Its competing phases and elements may have used any of our builds. Put on one zero, their energies agreed within 0.13 meV per atom in nine of ten, but about one magnetic run in fifty ended in another state."}, "notes": ["The moments are spins alone, and a site's is that within a sphere whose radius is about 0.4 of its atom's shortest bond.", "A label such as I1 counts that element's sites, in the structure's order.", "The values with spin–orbit coupling rest on a further run, with no atom moved and the spins started along c. All the others leave it out.", "The polarisation is averaged over about 0.1 eV."], "caution": "Some of these results are doubtful; see the notes after them.", "values": {"magnetic_order": "ferromagnetic", "kind_of_order_is_decided_in_this_method": false, "net_moment_μB_per_formula_unit": 3.0, "magnetisation_T": 0.18, "site_moments_μB": {"Cr": 3.29, "I1": -0.12, "I2": -0.07}, "spin_polarisation_at_fermi_level_percent": 94, "whole_band_gap_of_the_insulating_spin_eV": 1.81, "with_spin_orbit": {"sizes_of_spin_moments_μB": {"Cr": 3.31}, "net_spin_moment_μB_per_formula_unit": 3.05}, "without_it_on_the_same_k_points": {"sizes_of_spin_moments_μB": {"Cr": 3.29}, "net_spin_moment_μB_per_formula_unit": 3.0}, "list_of_orders": [{"order": "parallel spins", "energy_meV_per_magnetic_atom": 0}, {"order": "spins opposed in none of the Cr–Cr pairs at 4.06 Å, none at 6.92 Å and all at 7.36 Å", "energy_meV_per_magnetic_atom": 1.0}, {"order": "spins opposed in none of the Cr–Cr pairs at 4.06 Å, all at 6.92 Å and all at 7.36 Å", "energy_meV_per_magnetic_atom": 7.5}, {"order": "spins opposed in none of the Cr–Cr pairs at 4.06 Å, all at 6.92 Å and half at 7.36 Å", "energy_meV_per_magnetic_atom": 8.7}, {"order": "spins opposed in all of the Cr–Cr pairs at 4.06 Å, half at 6.92 Å and all at 7.36 Å", "energy_meV_per_magnetic_atom": 39}]}, "structure": {"cell": {"a": 13.239, "b": 4.063, "c": 7.357, "beta": 100.42}, "sites": [["Ag", "2a", 0, 0, 0], ["Cr", "2d", 0, 0.5, 0.5], ["I", "4i", 0.1214, 0, 0.3949], ["I", "4i", 0.3754, 0, 0.1551]], "relaxed_in": "r²SCAN+U+rVV10 (U = 1 eV on Cr)", "starting_structure": "a calculated one from the Alexandria database"}, "ground_state": {"method": "r²SCAN+U+rVV10", "program": "dft", "energy_above_hull_meV_per_atom": 43}, "notes_on_the_results": {"notes": ["By their coarse meshes of k-points, the list's energies can be several meV off.", "The magnetic order is undecided, since the lowest states are too close to rank with confidence. One of them has opposed spins and no net moment, and the values are for another.", "This is the lowest state found from 16 collinear starts. The list's distances and energies, per Cr, are from rougher runs with fewer k-points, on the structure relaxed from parallel spins. With the two compared states relaxed and with the full k-points, the best other state lies 1.3 meV per Cr higher. The list leaves out further states, from +9.9 up.", "The electrons with a U may settle in several states, and this is the lowest that a search found in this cell.", "It is a half-metal, with its gap in the minority spin. The polarisation's average reaches an edge of that gap, so the polarisation isn't a half-metal's 100% in the other spin, and the crystal may only be near one.", "The crystal comes out as a metal with its U, which suits insulators: a U favours moments, and an order of charges or orbitals that would open a gap can be missed."]}}